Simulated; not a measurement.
{"formula": "Na3TcCl7", "space_group": "Cm", "property": "magnetic ground state among collinear orders", "method": {"name": "r²SCAN+rVV10", "program": "dft", "known_error": "On insulators without a U in our tests, it told rightly whether a magnet has a net moment or is an antiferromagnet in 124 of 135, missed measured ordered moments by 0.4 μB on average, and gave an order to 9 of 22 that really have none. Its competing phases and elements may have used any of our builds. Put on one zero, their energies agreed within 0.13 meV per atom in nine of ten, but about one magnetic run in fifty ended in another state."}, "notes": ["The moments are spins alone, and a site's is that within a sphere whose radius is about 0.4 of its atom's shortest bond. That holds only a third to three quarters of a 4d or 5d ion's spin.", "A label such as Cl2 counts that element's sites, in the structure's order.", "Without a U, the gap in r²SCAN+rVV10 of a compound with moments on an open d shell can be several times too narrow."], "caution": "Some of these results are doubtful; see the notes after them.", "structure": {"cell": {"a": 10.66, "b": 8.549, "c": 6.602, "beta": 94.81}, "sites": [["Na", "2a", 0, 0, 0], ["Na", "4b", 0.172, 0.2682, 0.4744], ["Tc", "2a", 0.657, 0, 0.9721], ["Cl", "2a", 0.0748, 0, 0.3899], ["Cl", "2a", 0.5316, 0, 0.2486], ["Cl", "2a", 0.7928, 0, 0.6965], ["Cl", "4b", 0.03, 0.3045, 0.8035], ["Cl", "4b", 0.2884, 0.3042, 0.1246]], "relaxed_in": "r²SCAN+rVV10", "starting_structure": "a calculated one from the Alexandria database"}, "values": {"magnetic_order": "antiferromagnetic", "kind_of_order_is_decided_in_this_method": true, "net_moment_μB_per_formula_unit": 0.0, "site_moments_μB": {"Tc": [2.06, -2.06], "Cl2": [0.05, -0.05], "Cl4": [0.05, -0.05], "Cl5": [0.05, -0.05]}, "list_of_orders": [{"order": "the ground state's order (spins opposed in all of the Tc–Tc pairs at 6.60 Å and all at 6.83 Å)", "energy_meV_per_magnetic_atom": -3.2}, {"order": "spins opposed in all of the Tc–Tc pairs at 6.60 Å and half at 6.83 Å", "energy_meV_per_magnetic_atom": -2.3}, {"order": "spins opposed in none of the Tc–Tc pairs at 6.60 Å and all at 6.83 Å", "energy_meV_per_magnetic_atom": -1.9}, {"order": "spins opposed in all of the Tc–Tc pairs at 6.60 Å and none at 6.83 Å", "energy_meV_per_magnetic_atom": -1.4}, {"order": "parallel spins", "energy_meV_per_magnetic_atom": 0}]}, "ground_state": {"method": "r²SCAN+rVV10", "program": "dft", "energy_above_hull_meV_per_atom": 79}, "notes_on_the_results": {"notes": ["By their coarse meshes of k-points, the list's energies can be several meV off.", "Spins are opposed in all of the Tc–Tc pairs at 6.60 Å and in all at 6.83 Å. With its spins parallel, the net moment is 3.00 μB per formula unit, which counts the spin outside the spheres too.", "This is the lowest state found from 11 collinear starts. The list's distances and energies, per Tc, are from rougher runs with fewer k-points, on the structure relaxed from parallel spins. With the full k-points, and relaxed only where that promised a gain, this state lies 3.2 meV per Tc below parallel spins. Relaxing this order promised next to no gain, so its structure is the one to which the parallel start relaxed. The list leaves out further states, from −1.0 up."]}}